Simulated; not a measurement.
{"formula": "Cu4O3", "space_group": "I4_1/amd", "property": "the band gap in LAK, TASK, mTASK or HLE17, semilocal stand-ins for a hybrid", "method": {"name": "a meta-GGA made for gaps, starting from the crystal as relaxed in r²SCAN", "program": "VASP 6.6.1", "settings": {"functional": "mTASK"}, "run_in": "mTASK", "in_general": "Each meta-GGA is self-consistent on the ground state's structure and magnetic order, without spin–orbit coupling. Against measured gaps, our mean signed errors for s–p semiconductors and for insulators over 4.5 eV were: TASK +0.1 and −0.5 eV, mTASK +0.4 and +0.5, LAK −0.2 and −2.4, HLE17 −0.3 and −1.7, and r²SCAN −0.6 and −2.5. All were low for oxides with empty d shells, and TASK averaged −0.7 in oxides and fluorides. VASP gives the levels, and our own scripts find the band edges. Any check in GPAW calls Libxc through a wrapper of our own for LAK and HLE17, and makes some of its PAW files afresh."}, "structure": {"origin_choice": 2, "cell": {"a": 5.799, "c": 9.846}, "sites": [["Cu", "8c", 0, 0, 0], ["Cu", "8d", 0, 0, 0.5], ["O", "4a", 0, 0.75, 0.125], ["O", "8e", 0, 0.25, 0.1366]], "relaxed_in": "r²SCAN", "starting_structure": "a measured one from the Crystallography Open Database"}, "values": {"band_gap_in_mTASK_in_eV": 0.79, "excess_of_the_least_direct_gap_over_the_band_gap_in_mTASK_in_eV": 0.1}, "notes_on_the_results": {"notes": ["Band gap in mTASK, by VASP, on the structure and in the magnetic order that r²SCAN gave: 0.79 eV, indirect. The least direct gap is 0.89 eV. That is in the zone of the magnetic cell, which is twice as large as the crystal's primitive cell and folds its bands.", "Band gap in r²SCAN itself, by our DFT code in the ground state: 0.60 eV, indirect.", "Moments within atomic spheres in mTASK: Cu 0.02 to 0.62 μB (r²SCAN has 0.02 to 0.57), O 0.00 to 0.17 μB (r²SCAN has 0.00 to 0.15)."]}, "run_times": {"this_calculation": ["VASP, mTASK ground state and band-edge search, including its r²SCAN start (28 atoms, 60 k-points, spin-polarised): 92 min on 16 vCPUs (Intel Xeon)."]}}